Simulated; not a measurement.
{"formula": "Ni5B2", "space_group": "C2/c", "property": "optical response and colour of a metal", "method": {"name": "r²SCAN", "program": "dft", "known_error": "In our tests on 21 metals, its reflectance near 633 nm missed the measured one by 4 percentage points in the median, but by 19 to 28 in copper, TiN and AuAl₂, and in an earlier test by 38 in VN."}, "notes": ["The spectrum is that of independent particles, without local fields or spin–orbit coupling. The free electrons' damping isn't calculated, but taken as 0.1 eV. The transitions between bands are smeared by 0.1 eV, and their lifetimes, which would smooth peaks and dips, are left out.", "A reflectance is a flat surface's at normal incidence, and the colour is that of its mirror reflection in daylight. They and ε are means over polarisations. The film is free-standing and has that mean ε, and the sunlight is AM1.5G. The sphere is far smaller than the wavelength, and a value for a range is a mean over photon energy.", "The lowest plasmon is taken as the first energy at which ε₁ rises through zero with an ε₂ under 2, or under 5 if that zero is sharp. The strongest peak of energy loss can lie far higher. Over 8 eV ε₁ often grazes zero, so the plasmon can be many eV wide, and another zero could have counted. Its energy hasn't been tested against measurement."], "structure": {"cell": {"a": 11.206, "b": 4.471, "c": 5.102, "beta": 97.51}, "sites": [["Ni", "4e", 0, 0.0839, 0.25], ["Ni", "8f", 0.0929, 0.3889, 0.9268], ["Ni", "8f", 0.2184, 0.0798, 0.3144], ["B", "8f", 0.1119, 0.2035, 0.5802]], "relaxed_in": "r²SCAN", "starting_structure": "a calculated one, made by putting other elements into a structure from the Materials Project or the Crystallography Open Database and relaxing it with the learned potential PET-OMat"}, "values": {"unscreened_plasma_energy_of_free_electrons_eV": 3.4, "least_unscreened_plasma_energy_over_polarisations_eV": 3.08, "polarisation_of_plasmon_and_onset": "in the direction in which the crystal conducts best", "lowest_plasmon_eV": 21.64, "interband_onset_eV": null, "reflectance_percent": {"450 nm": 45, "550 nm": 54, "633 nm": 61, "650 nm": 62}, "permittivity_at_633_nm": {"ε1": -7.1, "ε2": 17}, "interband_ε2": {"0.5 eV": 97, "0.75 eV": 67, "1 eV": 46, "1.25 eV": 37, "1.5 eV": 27, "2 eV": 16, "3 eV": 11, "5 eV": 8.1}, "plasmonic_quality_−ε1/ε2_at_633_nm": 0.42, "colour_CIELAB": {"L*": 79, "a*": 2, "b*": 10, "C*": 10}, "sunlight_absorbed_by_an_opaque_piece_percent": 38, "daylight_through_a_10_nm_film_percent": 31, "width_of_hyperbolic_range_eV": 0.0, "absorption_of_a_small_sphere_in_water_um2_per_um3": {"400 to 700 nm": 20, "700 to 1350 nm": 4.5}, "mean_interband_ε2_from_800_to_2500_nm": 52}, "ground_state": {"method": "r²SCAN", "program": "dft", "energy_above_hull_meV_per_atom": 0, "magnetic_order": "none"}, "notes_on_the_results": {"notes": ["The free electrons' plasma energy is 3.40 eV (3.6 perpendicular to the bc plane, 3.5 along b and 3.1 along c). The plasmon is given for light polarised in the direction in which the crystal conducts best. That polarisation's ε₁ first rises through zero at 2.44 eV, but with an ε₂ of 9.8 that is too damped to count as a plasmon. The lowest zero that is sharp, or has little loss, is the plasmon at 21.64 eV.", "For light polarised in the direction in which the crystal conducts best, the ε₂ of the transitions between bands is already over 1 at 0.3 eV, the lowest energy that is looked at, so no onset is given. A clear window, in which it stays under 1 just above the plasmon, is looked for only where the plasmon lies under 5 eV.", "At 633 nm, depending on the polarisation, the reflectance runs from 59 to 63%, a contrast of 4 points.", "The absorption of a small sphere of it in water has no strong, clear peak between 0.5 and 5 eV, but rises to 57 μm² per μm³ by 5 eV. The sphere's plasmon needs ε₁ near −3.5 and a small ε₂.", "From 2.44 eV to 6.26 eV, ε₁ is negative for one polarisation and positive for another, and that is the widest of several such stretches. But to count as hyperbolic it has to be larger in size than ε₂ in both, and no such range is 0.05 eV wide. Within that stretch it comes nearest at 6.04 eV, where ε is −1.1 + 5.8i at 22° from a and 1.4 + 7.9i at 15° from c."]}, "run_times": {"this_property": ["r²SCAN single point with independent-particle optics (14 atoms, 480 k-points, 95 empty bands): 16 min on 16 vCPUs (AMD EPYC)."]}}